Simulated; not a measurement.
{"material": "amorphous Ti₇₅La₂₅ oxide", "family": "optical oxide films and glasses", "design": {"base": "Ti", "second": "La", "second_percent": 25, "third": null, "third_percent": 0, "fourth": null, "fourth_percent": 0}, "nominal_atomic_percent": {"La": 8.7, "O": 65.22, "Ti": 26.09}, "method": "The learned potential PET-MAD-S 1.6 cooled 6 melts of about 100 atoms (starting temperature 3300 to 3700 K) at 73 to 80 K/ps, with its pressure corrected to DFT's, to 45% of their starting temperature, and then to 300 K in a few ps. r²SCAN+rVV10 then relaxed each glass's atoms and volume at 0 K. Springs kept the hot anions from pairing. So fast a quench leaves more disorder than a real glass has, and the composition may really crystallise or unmix. VASP then calculated the cells in r²SCAN+rVV10 at one k-point, without spin. A cell counts as relaxed if no force is over 0.15 eV/Å. A learned potential proposes how the ions follow a strain or a field, and directions in which it slides are pinned. That can leave one cell's modulus a fifth too high. The moduli are Voigt's averages, an upper bound. Neighbours are counted within 1.32 times the cation's usual distance to its three nearest anions, and their means are over the cations. The mean bond length averages each kind of bond's median. The formation energy is from the elements' crystals and molecules, whose runs had their own cutoff and k-meshes, with no correction. The electrons' responses are plain r²SCAN's. The spectrum is of independent electrons on a finer mesh, with the empty bands raised by HSE06's shift. Tauc's line is fitted where α is 30,000 to 200,000 per cm, and no gap is given where it ends well below the cells' lowest transitions. The index is at 633 nm, from ε∞ in a finite field, with that spectrum's dispersion.", "check_against_measurements": {"summary": "Against measurements on dense films and bulk glasses of oxides and oxynitrides, this method's mean error, and its root-mean-square error in a change, were: density 1% low and 5% (45 cases); Young's modulus 18% low and 21% (29 cases); index 1% high and 3% (34 cases); dielectric constant κ 3% low and 37% (76 cases); Tauc gap 13% low and 23% (31 cases, and 1 with no value). Over amorphous materials of all sorts, they were 1% high and 2% for 50 bond lengths, and 1% high and 13% for 53 coordination numbers. No formation energy or thermal conductivity was compared.", "properties": {"density": {"bar": "met", "least_change_taken_as_resolved": "12%"}, "Young's modulus": {"bar": "missed, with an error in a change of 21% (23% among films), against a bar of 11% and 64% for predicting no change", "least_change_taken_as_resolved": "26%"}, "refractive index": {"bar": "missed, with an error in a change of 4.1% among films, against a bar of 3.5% and 19% for predicting no change", "least_change_taken_as_resolved": "7%"}, "dielectric constant κ": {"bar": "missed, with an error in a change of 37% (45% among films), against a bar of 15% and 90% for predicting no change", "least_change_taken_as_resolved": "57%"}, "Tauc gap": {"bar": "missed, with an error in a change of 23%, against a bar of 9% and 39% for predicting no change", "least_change_taken_as_resolved": "26%"}, "mean bond length": {"bar": "missed, with an error in a change of 2.7% among films, against a bar of 2% and 22% for predicting no change", "least_change_taken_as_resolved": "4%"}, "mean coordination number": {"bar": "missed, with an error in a change of 13% (15% among films), against a bar of 10% and 69% for predicting no change", "least_change_taken_as_resolved": "17%"}}}, "density_g_per_cm3": {"mean": 4.648, "standard_error": 0.059, "cells": 6}, "youngs_modulus_gpa": {"mean": 98.757, "standard_error": 3.182, "cells": 5}, "refractive_index": {"mean": 2.271, "standard_error": 0.012, "cells": 4}, "static_dielectric_constant": {"mean": 26.618, "standard_error": 0.556, "cells": 4}, "tauc_gap_ev": {"mean": 4.21, "standard_error": 0.035, "cells": 4}, "mean_coordination": {"mean": 6.135, "standard_error": 0.065, "cells": 6}, "mean_bond_length_angstrom": {"mean": 2.127, "standard_error": 0.006, "cells": 6}, "formation_energy_ev_per_atom": {"mean": -3.46, "standard_error": 0.008, "cells": 6}, "reuss_lower_bound_on_youngs_modulus_gpa": 75.601, "neighbours": {"La": {"O": {"number": 8.173, "median_distance_angstrom": 2.526}}, "O": {"La": {"number": 1.09, "median_distance_angstrom": 2.526}, "Ti": {"number": 2.182, "median_distance_angstrom": 1.927}}, "Ti": {"O": {"number": 5.455, "median_distance_angstrom": 1.927}}}, "spectrum": {"note": "Near and below the gap it includes the defect states that so fast a quench leaves.", "photon_energy_ev": [3.2, 3.7, 4.2, 4.7, 5.2, 5.7, 6.2, 6.7, 7.2], "epsilon_2": [0.0, 0.0, 0.017, 0.903, 3.296, 5.358, 5.986, 5.749, 5.466]}, "notes_on_the_results": {"remarks": ["Cell 3 gave no elastic constants. They came out unstable, which this method's noise can cause.", "HSE06's highest filled and lowest empty levels at Γ, which may be a defect's, lie 4.17, 4.32, 4.30, 4.26 eV apart in the cells. It puts the six levels on each side of the gap 1.18 eV further apart, on average, than r²SCAN does.", "Tauc's line is fitted to the cells' mean r²SCAN spectrum of independent electrons, raised by that much, where α is 30,000 to 200,000 cm⁻¹. α first reaches 10,000 cm⁻¹ at 4.35 eV and 100,000 cm⁻¹ at 4.80 eV.", "The cells' own indices are 2.280, 2.301, 2.244, 2.258, and those cells' mean density is 4.641 g/cm³."]}, "run_times": ["melt and quench on the learned potential PET-MAD-S 1.6 (with VASP's single points, to correct its pressure), 6 runs (98 to 103 atoms): 4,573 to 11,417 s each on 4 vCPUs (AMD EPYC, Intel Xeon).", "r²SCAN+rVV10 relaxation in VASP, 6 runs (98 to 103 atoms): 588 to 1,511 s each on 16 vCPUs (AMD EPYC).", "r²SCAN response to a field in VASP, 4 runs (98 to 103 atoms): 1,563 to 3,011 s each on 16 vCPUs (AMD EPYC, Intel Xeon).", "r²SCAN+rVV10 force constants in VASP, 4 runs (98 to 103 atoms): 1,050 to 1,510 s each on 16 vCPUs (AMD EPYC, Intel Xeon).", "r²SCAN+rVV10 elastic constants in VASP, 5 runs (98 to 103 atoms): 1,342 to 2,448 s each on 16 vCPUs (AMD EPYC, Intel Xeon).", "HSE06 levels in VASP, 4 runs (98 to 103 atoms): 226 to 562 s each on 16 vCPUs (AMD EPYC, Intel Xeon).", "r²SCAN optical spectrum in VASP, 4 runs (98 to 103 atoms): 1,031 to 1,670 s each on 16 vCPUs (AMD EPYC).", "r²SCAN+rVV10 elastic constants in VASP, with no result: 3,242 s on 16 vCPUs (AMD EPYC)."]}